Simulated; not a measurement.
{"formula": "LaRhC2", "space_group": "P4_1", "property": "surface energy and work function", "of": {"face": "(0 0 1)", "terminations": ["half a plane of La, with Rh at 1.44 Å beneath it as cut", "half a plane of La, with C at 0.63 Å beneath it as cut"]}, "method": {"name": "r²SCAN on a slab", "program": "dft", "known_error": "In our r²SCAN tests, work functions were 0.2 eV too low on average and up to 0.7 (37 faces of 16 crystals), and five elements' mean surface energies within 21% of measurement; compounds' are untested."}, "notes": ["The surface stress is rough: in our test on one face of a metal, it went from 0.8 to 1.9 N/m with the mesh and the thickness.", "The cut leaves half of one plane on each side, and a face that ends in a whole plane can have very different values.", "The cut breaks 25.2 La–C (2.83 to 2.94 Å), 18.9 La–Rh (3.13 to 3.21 Å) and 6.3 Rh–C (2.07 Å) bonds per nm², for the two new faces together.", "The slab's two sides differ, so its energy and stress are their means, and any pair of numbers is in the order of the terminations.", "The slab is bare and stoichiometric. A learned potential (PET-OMat) chose its cut and starting positions, from which r²SCAN relaxed it, with its middle held. A reconstruction may have been missed, and no other thickness was tried."], "caution": "The crystal's structure or ground state is in some doubt; see the notes after the results.", "structure": {"cell": {"a": 3.981, "c": 15.32}, "sites": [["La", "4a", 0.1509, 0.1501, 0], ["Rh", "4a", 0.34, 0.3512, 0.5938], ["C", "4a", 0.1561, 0.6554, 0.1373], ["C", "4a", 0.3317, 0.3521, 0.4589]], "relaxed_in": "r²SCAN", "starting_structure": "a calculated one from the Materials Project", "slab": {"atoms": 32, "thickness_A": 15.3, "surface_cell": {"a": 3.98, "b": 7.96, "gamma": 90.0}}}, "values": {"mean_surface_energy_J_per_m2": 1.87, "work_function_eV": [2.26, 2.32], "mean_tensile_surface_stress_averaged_over_directions_N_per_m": 0.1, "outer_atoms_move_out_from_slab_middle_A": [{"La": -0.4}, {"La": -0.1}]}, "ground_state": {"method": "r²SCAN", "program": "dft", "energy_above_hull_meV_per_atom": 0, "magnetic_order": "none"}, "notes_on_the_results": {"notes": ["Another cut of this face gives 1.94 J/m², as the mean of its two sides.", "The remaining notes are on the crystal's structure and ground state.", "The ground state's bands, in r²SCAN, touch or overlap only slightly, and that functional can close a real gap."]}, "run_times": {"this_property": ["The learned potential PET-OMat, first guess at the structure, which DFT may not use (16 atoms): 7 s on 4 vCPUs (Intel Xeon).", "The learned potential PET-OMat, screening and relaxations of candidate slabs, 4 runs (at most 112 atoms): from 45 s (1 face) to 14 min (12 faces) on 16 vCPUs, summing to 17 min.", "r²SCAN relaxation in a fixed cell, 5 runs (cell with vacuum): from 68 s (16 atoms, 100 k-points, 7 steps) to 3.9 min (64 atoms, 21 k-points, 7 steps) on 16 vCPUs (AMD EPYC), summing to 12 min.", "r²SCAN single point, 9 runs: from 36 s (16 atoms, 980 k-points) to 3.1 min (64 atoms, 40 k-points, cell with vacuum) on 16 vCPUs (AMD EPYC), summing to 15 min.", "r²SCAN single point with band energies (64 atoms, 40 k-points, bands at 22 k-points, cell with vacuum): 4.8 min on 16 vCPUs (AMD EPYC).", "Together these used 13 vCPU-hours.", "These runs were for 5 cuts of its faces together."]}}